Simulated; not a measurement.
{"formula": "La2Cu2Al", "space_group": "P4/mbm", "property": "plasma frequency and Fermi velocity", "method": {"name": "r²SCAN", "program": "The DFT code and BoltzTraP2 26.3.1", "known_error": "In our tests on 28 metals, its plasma frequencies missed the measured ones by 13% in the median and were mostly too high, most of all in the magnets Fe and FeSn, at 1.7 and 2.6 times the measured."}, "notes": ["BoltzTraP2 interpolated the bands from 588 irreducible k-points. The sums over the Fermi surface are at 300 K, without spin–orbit coupling. The plasma frequency is Drude's, unscreened. All electrons are taken to have one mean free path λ, which isn't calculated. Correlations that make electrons heavier are left out."], "values": {"plasma_frequency_eV": 3.27, "rms_fermi_velocity_1e5_m_per_s": 3.71, "resistivity_times_mean_free_path_1e-16_ohm_m2": 17.9, "lowest_plasma_frequency_eV": 3.01, "highest_plasma_frequency_eV": 3.74, "resistivity_times_mean_free_path_along_best_axis_1e-16_ohm_m2": 13.4, "resistivity_times_mean_free_path_along_worst_axis_1e-16_ohm_m2": 21.5}, "structure": {"cell": {"a": 7.627, "c": 3.989}, "sites": [["La", "4g", 0.1834, 0.6834, 0], ["Cu", "4h", 0.3827, 0.8827, 0.5], ["Al", "2b", 0, 0, 0.5]], "relaxed_in": "r²SCAN", "starting_structure": "a calculated one from the Alexandria database"}, "ground_state": {"method": "r²SCAN", "program": "dft", "energy_above_hull_meV_per_atom": 45, "magnetic_order": "none"}, "notes_on_the_results": {"notes": ["The plasma frequency is 3.01 eV in the ab plane and 3.74 along c, with a root mean square of 3.27. On their own k-mesh, these sums have 0.69 states per eV and atom at the Fermi level.", "The resistivity times λ is 21.5 × 10⁻¹⁶ Ω m² in the ab plane and 13.4 along c, with a harmonic mean of 17.9.", "The remaining notes are on the crystal's structure and ground state.", "Another structure of this formula, one from Alexandria in space group Immm, lies 36 meV per atom below the crystal."]}, "run_times": {"this_property": ["r²SCAN single point with band energies (10 atoms, 180 k-points, bands at 42 k-points): 22 s on 4 vCPUs (Intel Xeon).", "r²SCAN single point with band energies, 6 runs (10 atoms, 180 k-points): from 10 s (bands at 237 k-points) to 29 s (bands at 320 k-points) on 16 vCPUs, summing to 97 s.", "BoltzTraP2, band interpolation and Boltzmann transport, 4 runs (10 atoms, 10 bands): from 3 s (42 irreducible k-points) to 5 s (588 irreducible k-points) on 4 vCPUs (Intel Xeon), summing to 15 s.", "Together these used 28 vCPU-minutes."]}}